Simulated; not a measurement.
{"formula": "RbPbNbO4", "space_group": "P2_1/m", "property": "band gap", "method": {"name": "HSE06, without phonons or spin–orbit coupling, but for the values that name the coupling", "program": "dft"}, "notes": ["HSE06's band edges were sought on its k-mesh, at points where the ground state's bands lie at or near their edges, and where its own levels pointed to a narrower gap. So a place that symmetry doesn't fix is usually taken from those bands, and is only rough.", "The change that spin–orbit coupling makes to the gap is from HSE06 made self-consistent with it.", "Coordinates of k are in the reciprocal axes of the conventional cell."], "structure": {"cell": {"a": 6.754, "b": 6.299, "c": 8.054, "beta": 115.2}, "sites": [["Rb", "2e", 0.1957, 0.25, 0.465], ["Pb", "2e", 0.3319, 0.25, 0.0536], ["Nb", "2e", 0.7831, 0.25, 0.7941], ["O", "2e", 0.9349, 0.25, 0.6574], ["O", "2e", 0.9896, 0.25, 0.0391], ["O", "4f", 0.398, 0.5097, 0.2576]], "relaxed_in": "r²SCAN", "starting_structure": "a calculated one from the Alexandria database"}, "values": {"band_gap_eV": 4.62, "gap_type": "indirect", "valence_top_at": "zone-boundary point k = (0.5, 0, 0)", "conduction_bottom_at": "near k = (0.5, 0.25, 0)", "least_direct_gap_eV": 4.68, "least_direct_gap_at": "near k = (0.5, 0.22, 0)", "band_gap_with_spin_orbit_eV": 4.49, "least_direct_gap_with_spin_orbit_eV": 4.55}, "ground_state": {"method": "r²SCAN", "program": "dft", "energy_above_hull_meV_per_atom": 81, "band_gap_eV": 3.95, "band_gap_with_spin_orbit_eV": 3.81, "magnetic_order": "none"}, "notes_on_the_results": {"notes": ["At their nearest, the two edges' k-points lie 0.25 Å⁻¹ apart."], "on_the_method": {"known_error": "In our tests on 35 oxides of early transition metals to which it gave over 4 eV, HSE06's gap was always wider than the measured one, mostly an edge of absorption, by 1.0 eV on average."}}, "run_times": {"this_property": ["HSE06 single point with band energies, 2 runs (14 atoms): 18 s (18 k-points, bands at 3 k-points) and 50 s (3×3×3 k-mesh, bands at 10 k-points) on 16 vCPUs (Intel Xeon).", "HSE06+SOC single point with band energies (14 atoms, 18 k-points, bands at 3 k-points): 2.7 min on 16 vCPUs (Intel Xeon).", "Together these used 61 vCPU-minutes."]}}